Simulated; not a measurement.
{"material": "amorphous SiO₂/largely crystalline HfO₂ with an oxide layer of 75% Ga and 25% Al", "family": "dipole layers between amorphous silica and largely crystalline hafnia", "design": {"dopant": "Al", "codopant": "Ga", "share": 75}, "added_cations_1e14_per_cm2": {"Al": 1.81, "Ga": 5.44}, "method": "Learned potentials made this structure. NEP89 quenched the two films, and PET-MAD relaxed them, and then, with every mass set to 25 u, melted the middle of the stack at 5000 K, held it at 3200 K for 4.5 ps, cooled it to 1400 K in 9 ps and then to 100 K, and relaxed it. r²SCAN at 500 eV (PAW, Γ point, dipole correction) then relaxed it for up to 12 steps, towards 0.12 eV/Å. Atoms tagged 0 stayed where the potentials put them, and those tagged 2 moved as one body. The undoped stacks' and crystalline oxides' values were calculated beforehand in the DFT code, with the same PAW files. A threshold shift is the vacuum step of a blank, which is the same stack with a layer of HfO₂, less this stack's.", "check_against_measurements": "This method missed its check: for six elements, differences between mean shifts were 0.32 V off, where 0.25 was allowed and predicting no change gives 0.44. That supports a large change's direction, and not its size. The other quantities are unchecked. Measured with Al alone, in other stacks: +40 mV for each 10¹⁴/cm² (Suarez-Segovia et al., IEEE Electron Device Letters), and +0.12 V for 0.56 nm of its oxide (Zheng et al., IEEE Transactions on Electron Devices, 2022). No measured shift was compared for Ga.", "limits": "There is no silicon channel, gate metal or fixed charge, and the layer was put at the interface by hand. The potentials have no explicit long-range electrostatics. PET-MAD's energies favour large dipoles more than r²SCAN's do, so it probably exaggerates differences between layers. The slab's free faces can set its gap. The melt's height is fixed by an assumed volume for each oxide, which the added thickness mostly repeats.", "note": "This is one small glass. Its step scatters from glass to glass by 0.6 to 1.2 V, depending on the layer, so only the mean of many is a prediction. A state's shares are as the DFT code divides it among the atoms, and another division would give other shares.", "zero_of_the_shifts": "The blank only adds HfO₂ to HfO₂, which should shift nothing, yet its vacuum step lies 0.26 ± 0.05 V from that of the stack with no layer, for an unknown cause. So the zero of these shifts is unsure by about that much, and those from the blank were mostly more negative than the measured ones.", "threshold_shift_of_all_cells_V": {"mean": 0.098, "standard_error": 0.073, "cells": 128, "mean_from_the_stack_with_no_layer": 0.363}, "r2SCAN": {"vacuum_step_hafnia_less_silica_eV": -1.675, "slab_gap_eV": 4.463, "highest_filled_state_shares": {"O": 0.95, "Si": 0.0, "Hf": 0.04, "Ga": 0.01, "Al": 0.0}, "lowest_empty_state_shares": {"O": 0.53, "Si": 0.02, "Hf": 0.28, "Ga": 0.17, "Al": 0.01}, "threshold_shift_V": 0.293, "largest_force_left_eV_per_angstrom": 0.102, "dopants": {"Al": {"effective_coordination_number": 3.93, "oxygen_bond_angstrom": 1.744, "share_of_its_oxygens_on_Si": 0.62, "share_of_its_oxygens_on_Hf": 0.38}, "Ga": {"effective_coordination_number": 4.2, "oxygen_bond_angstrom": 1.876, "share_of_its_oxygens_on_Si": 0.32, "share_of_its_oxygens_on_Hf": 0.58}}, "Si_O_Si_bridges": 42, "oxygens_on_one_Si": 12, "O_O_bonds": 0}, "structure_from_the_learned_potentials": {"cell_angstrom": [10.5, 10.5, 29.0], "elements": "O O O O O O O O Si O Si O O O Si O Si O O Si O Si O O Si Si Si O O O Si O O O Si O Si O O O Si O O O O O O O O Si Si Si Si O Si O O O O Si O O Si O Si O Si O O O Si Si Hf O O Hf Hf O O O O Hf O O O O O Hf O Hf O O O O Hf O O Hf O Hf O Hf O O O O O O Hf O O O O Hf Hf Hf O Hf O O Hf O O O Hf O Hf O O O Hf Hf O O Hf O Hf O O O Hf O Hf O O O O Ga O Al Ga Ga O Ga Ga O O O O Ga Al O O O", "tags": "00101010110110110010100000011110010101010110100010100010111100111010101121212222121221211112112121121212221122221211212211212212212211211112121111111111111111111111", "positions_angstrom": [[5.346, 7.885, 5.786], [6.791, 5.822, 6.187], [6.934, 2.374, 10.168], [0.037, 2.566, 7.002], [6.606, 6.686, 12.365], [3.437, 4.273, 8.421], [9.058, 5.664, 12.285], [1.665, 0.792, 6.034], [9.774, 3.446, 17.05], [8.569, 0.298, 10.734], [1.586, 2.216, 6.796], [7.373, 5.174, 10.273], [1.697, 9.26, 11.015], [2.336, 8.826, 7.532], [7.357, 0.816, 9.799], [2.005, 3.263, 10.543], [7.77, 0.373, 6.635], [4.191, 5.452, 6.162], [5.309, 2.158, 12.335], [1.474, 7.513, 8.009], [1.122, 1.092, 11.573], [8.383, 5.905, 6.456], [7.542, 0.557, 8.23], [5.347, 9.317, 7.982], [9.937, 8.491, 6.246], [5.214, 8.133, 9.097], [2.143, 9.734, 6.171], [1.137, 5.336, 12.082], [5.048, 8.771, 12.846], [2.851, 7.247, 12.118], [1.108, 10.129, 12.196], [5.153, 6.782, 8.182], [8.458, 3.424, 8.321], [7.142, 4.08, 12.623], [2.932, 2.97, 9.236], [10.329, 3.24, 12.068], [5.375, 6.476, 6.585], [7.569, 9.136, 12.554], [8.534, 5.994, 8.081], [0.522, 7.385, 14.024], [9.028, 3.075, 6.823], [6.947, 0.45, 15.709], [9.94, 4.821, 9.985], [8.937, 9.77, 6.336], [1.65, 7.156, 9.575], [9.098, 7.178, 5.709], [3.725, 9.862, 5.73], [1.899, 6.135, 7.229], [5.907, 0.285, 10.441], [8.52, 4.809, 9.192], [6.302, 8.244, 11.98], [2.922, 4.879, 6.99], [5.168, 9.394, 6.354], [10.449, 7.977, 7.7], [8.638, 10.339, 12.303], [0.84, 8.941, 5.467], [6.314, 8.18, 10.318], [10.1, 9.686, 12.579], [0.556, 2.548, 17.781], [1.321, 2.633, 11.89], [6.382, 10.398, 5.921], [2.355, 1.893, 8.182], [2.542, 7.927, 10.71], [4.251, 2.308, 9.887], [5.895, 3.354, 13.285], [8.192, 1.866, 6.127], [5.487, 1.845, 10.76], [2.261, 3.598, 6.198], [3.868, 8.327, 9.922], [8.988, 4.465, 5.972], [10.243, 4.802, 11.578], [7.497, 5.458, 11.875], [3.885, 2.384, 23.108], [6.955, 7.596, 19.788], [2.596, 4.137, 23.478], [1.01, 9.07, 15.319], [1.22, 4.136, 22.008], [0.098, 9.387, 21.711], [7.877, 5.88, 21.517], [7.872, 9.381, 21.517], [1.287, 0.601, 15.883], [3.882, 9.384, 23.108], [3.532, 1.018, 18.937], [5.351, 5.885, 21.71], [5.036, 7.634, 23.529], [6.555, 4.078, 19.764], [2.624, 9.385, 21.525], [7.697, 8.987, 15.694], [8.727, 3.726, 18.324], [0.446, 7.611, 18.367], [1.54, 9.41, 17.716], [7.842, 7.633, 23.469], [4.335, 8.73, 18.547], [2.062, 6.291, 17.708], [1.219, 7.637, 22.01], [1.42, 4.222, 19.957], [2.591, 0.635, 23.48], [7.908, 9.517, 19.397], [9.686, 6.297, 19.024], [3.888, 5.884, 23.106], [1.78, 7.622, 19.901], [6.471, 4.136, 22.003], [9.8, 9.2, 18.907], [10.282, 7.637, 23.533], [5.038, 4.135, 23.53], [2.594, 7.637, 23.481], [6.48, 2.68, 14.672], [5.713, 8.327, 15.778], [9.13, 9.384, 23.101], [2.628, 5.888, 21.524], [0.1, 2.387, 21.712], [5.346, 9.387, 21.713], [2.344, 5.478, 14.617], [9.132, 2.386, 23.101], [2.836, 9.726, 19.299], [0.003, 0.423, 17.63], [5.034, 0.636, 23.532], [2.137, 2.426, 19.264], [7.84, 0.637, 23.466], [10.281, 0.636, 23.53], [7.913, 5.71, 19.367], [3.649, 2.623, 15.594], [7.843, 4.138, 23.478], [4.696, 6.077, 19.087], [6.464, 0.636, 22.0], [7.874, 2.394, 21.518], [5.624, 7.519, 17.719], [0.103, 5.888, 21.717], [10.285, 4.134, 23.532], [8.703, 0.885, 18.515], [1.217, 0.636, 22.008], [9.132, 5.884, 23.104], [8.333, 7.245, 15.118], [1.922, 10.094, 13.619], [6.466, 7.636, 22.0], [1.129, 0.665, 19.75], [2.787, 5.692, 19.457], [9.605, 9.817, 16.083], [10.109, 4.757, 16.172], [2.626, 2.382, 21.526], [5.26, 4.478, 17.869], [5.348, 2.387, 21.712], [7.342, 2.259, 19.052], [6.607, 0.555, 19.886], [4.237, 0.262, 15.039], [6.004, 2.525, 17.507], [3.508, 3.851, 18.588], [4.478, 8.969, 14.556], [8.436, 1.002, 13.388], [1.762, 6.468, 13.19], [9.886, 6.364, 15.258], [5.362, 1.576, 15.858], [7.33, 8.758, 17.627], [2.916, 6.459, 16.092], [3.223, 3.901, 14.313], [4.597, 5.861, 16.526], [6.884, 5.81, 17.681], [0.292, 7.503, 16.417], [2.2, 2.628, 13.332], [2.607, 1.171, 14.75], [7.995, 1.659, 14.919], [2.919, 8.172, 15.338], [4.744, 4.417, 13.548], [9.144, 2.287, 16.081]]}, "structure_after_r2SCAN": {"cell_angstrom": [10.5, 10.5, 29.0], "elements": "O O O O O O O O Si O Si O O O Si O Si O O Si O Si O O Si Si Si O O O Si O O O Si O Si O O O Si O O O O O O O O Si Si Si Si O Si O O O O Si O O Si O Si O Si O O O Si Si Hf O O Hf Hf O O O O Hf O O O O O Hf O Hf O O O O Hf O O Hf O Hf O Hf O O O O O O Hf O O O O Hf Hf Hf O Hf O O Hf O O O Hf O Hf O O O Hf Hf O O Hf O Hf O O O Hf O Hf O O O O Ga O Al Ga Ga O Ga Ga O O O O Ga Al O O O", "tags": "00101010110110110010100000011110010101010110100010100010111100111010101121212222121221211112112121121212221122221211212211212212212211211112121111111111111111111111", "positions_angstrom": [[5.346, 7.885, 5.786], [6.791, 5.822, 6.187], [6.955, 2.302, 10.215], [0.037, 2.566, 7.002], [6.544, 6.672, 12.318], [3.437, 4.273, 8.421], [8.994, 5.554, 12.324], [1.665, 0.792, 6.034], [9.514, 3.375, 16.764], [8.524, 0.106, 10.68], [1.586, 2.216, 6.796], [7.36, 5.155, 10.262], [1.524, 9.173, 10.852], [2.336, 8.826, 7.532], [7.331, 0.751, 9.793], [1.97, 3.243, 10.499], [7.77, 0.373, 6.635], [4.191, 5.452, 6.162], [5.223, 2.081, 12.293], [1.474, 7.513, 8.009], [0.996, 1.049, 11.353], [8.383, 5.905, 6.456], [7.542, 0.557, 8.23], [5.347, 9.317, 7.982], [9.937, 8.491, 6.246], [5.214, 8.133, 9.097], [2.143, 9.734, 6.171], [1.117, 5.257, 11.936], [4.971, 8.824, 12.657], [2.796, 7.267, 12.084], [1.046, 10.114, 12.024], [5.153, 6.782, 8.182], [8.458, 3.424, 8.321], [6.982, 4.066, 12.583], [2.932, 2.97, 9.236], [10.232, 3.18, 11.977], [5.375, 6.476, 6.585], [7.527, 9.077, 12.645], [8.534, 5.994, 8.081], [0.245, 7.315, 13.631], [9.028, 3.075, 6.823], [6.674, 0.348, 15.415], [9.928, 4.841, 9.962], [8.937, 9.77, 6.336], [1.685, 7.075, 9.542], [9.098, 7.178, 5.709], [3.725, 9.862, 5.73], [1.899, 6.135, 7.229], [5.864, 0.233, 10.397], [8.52, 4.809, 9.192], [6.256, 8.224, 11.924], [2.922, 4.879, 6.99], [5.168, 9.394, 6.354], [10.449, 7.977, 7.7], [8.563, 10.308, 12.276], [0.84, 8.941, 5.467], [6.352, 8.175, 10.277], [10.066, 9.76, 12.661], [0.297, 2.486, 17.442], [1.216, 2.571, 11.767], [6.382, 10.398, 5.921], [2.355, 1.893, 8.182], [2.516, 7.908, 10.656], [4.264, 2.312, 9.853], [5.711, 3.344, 13.204], [8.192, 1.866, 6.127], [5.47, 1.794, 10.73], [2.261, 3.598, 6.198], [3.868, 8.346, 9.927], [8.988, 4.465, 5.972], [10.188, 4.752, 11.545], [7.427, 5.421, 11.863], [3.529, 2.282, 22.686], [6.598, 7.499, 19.372], [2.24, 4.036, 23.056], [0.638, 9.024, 14.896], [0.863, 4.034, 21.586], [-0.259, 9.285, 21.29], [7.521, 5.778, 21.095], [7.515, 9.279, 21.095], [0.911, 0.565, 15.481], [3.526, 9.282, 22.687], [3.203, 0.894, 18.482], [4.994, 5.783, 21.288], [4.68, 7.532, 23.107], [6.224, 4.002, 19.394], [2.267, 9.283, 21.103], [7.37, 8.85, 15.245], [8.463, 3.662, 18.03], [0.106, 7.538, 17.95], [1.196, 9.343, 17.277], [7.485, 7.531, 23.048], [3.943, 8.58, 18.087], [1.706, 6.18, 17.354], [0.862, 7.535, 21.588], [1.08, 4.122, 19.553], [2.234, 0.533, 23.058], [7.581, 9.423, 18.968], [9.356, 6.24, 18.619], [3.531, 5.782, 22.684], [1.426, 7.537, 19.493], [6.114, 4.034, 21.581], [9.469, 9.124, 18.48], [9.926, 7.535, 23.111], [4.682, 4.033, 23.108], [2.237, 7.536, 23.059], [6.256, 2.69, 14.603], [5.404, 8.19, 15.409], [8.774, 9.282, 22.679], [2.271, 5.786, 21.102], [-0.256, 2.285, 21.29], [4.99, 9.285, 21.291], [2.063, 5.388, 14.423], [8.776, 2.284, 22.68], [2.484, 9.62, 18.853], [-0.349, 0.368, 17.223], [4.677, 0.534, 23.11], [1.844, 2.326, 18.887], [7.484, 0.535, 23.044], [9.924, 0.534, 23.108], [7.602, 5.609, 18.963], [3.443, 2.59, 15.45], [7.487, 4.036, 23.057], [4.374, 5.969, 18.695], [6.107, 0.534, 21.578], [7.518, 2.292, 21.096], [5.334, 7.409, 17.351], [-0.254, 5.786, 21.295], [9.928, 4.032, 23.11], [8.399, 0.807, 18.203], [0.861, 0.534, 21.586], [8.776, 5.782, 22.682], [8.06, 7.099, 14.826], [1.957, 10.036, 13.364], [6.11, 7.534, 21.578], [0.814, 0.569, 19.36], [2.467, 5.589, 19.067], [9.267, 9.711, 15.684], [9.796, 4.639, 15.812], [2.269, 2.28, 21.104], [4.946, 4.358, 17.498], [4.991, 2.285, 21.29], [7.073, 2.173, 18.786], [6.264, 0.45, 19.484], [3.974, 0.182, 14.926], [5.731, 2.402, 17.264], [3.215, 3.749, 18.276], [4.134, 8.928, 14.275], [8.246, 1.058, 13.195], [1.632, 6.443, 13.031], [9.626, 6.24, 14.857], [5.122, 1.456, 15.691], [7.017, 8.666, 17.218], [2.635, 6.442, 15.823], [3.023, 3.863, 14.169], [4.29, 5.755, 16.17], [6.57, 5.682, 17.295], [0.026, 7.412, 15.998], [2.064, 2.538, 13.196], [2.398, 1.13, 14.596], [7.718, 1.596, 14.738], [2.59, 8.09, 14.988], [4.518, 4.38, 13.35], [8.905, 2.126, 15.891]]}, "run_times": ["melt and quench of 2 cells with the learned potential PET-MAD, 64 runs (164 atoms): 2,758 to 4,999 s each on 4 vCPUs (AMD EPYC, Intel Xeon).", "r²SCAN relaxation, 128 runs (164 atoms): 114 to 558 s each on 16 vCPUs (AMD EPYC, Intel Xeon).", "HSE06 single point, 4 runs (164 atoms): 427 to 525 s each on 16 vCPUs (AMD EPYC)."]}